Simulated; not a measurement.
{"formula": "Gd2Si2O7", "space_group": "C2/m", "property": "refractive index and optical absorption", "method": {"name": "r²SCAN by independent particles, moved to HSE06's gap, without excitons, local fields, phonons or spin–orbit coupling", "program": "dft", "known_error": "We have no test on magnets, and in our tests on 54 other crystals with direct gaps over 1.2 eV, it missed the refractive index measured below the gap by 3% on average."}, "notes": ["In a magnet one shift for all transitions is crude, and those within an ion's own shell, which colour many such crystals, are missing. r²SCAN misplaces the f levels of Gd, so the transitions from or to them are unreliable.", "The onsets share the error of HSE06's gap. In our tests on 19 crystals other than halides to which it gave over 6 eV, HSE06 missed the measured gap, mostly an edge of absorption, by 0.65 eV on average, and was usually too narrow.", "The remaining notes are on the crystal's structure and ground state.", "The gap in r²SCAN is typically 20 to 30% too narrow, by our tests.", "r²SCAN can choose the wrong magnetic order, or give one to a crystal that really has none."], "caution": "The crystal's structure or ground state is in some doubt; see the notes after the results.", "values": {"refractive_index_at_long_wavelengths": 1.74, "electronic_permittivity": 3.02, "refractive_index_at_589_nm": 1.76, "refractive_index_at_589_nm_by_polarisation": {"at 4° from c": 1.72, "along b": 1.77, "nearly perpendicular to the bc plane": 1.78}, "birefringence_at_long_wavelengths": 0.056, "birefringence_at_589_nm": 0.059, "abbe_number": 62, "onset_of_direct_absorption_at_1_per_μm_eV": 6.54, "onset_above_band_gap_eV": 0.15, "onset_of_direct_absorption_at_10_per_μm_eV": 6.77, "direct_absorption_at_589_nm_per_μm": 0, "efficiency_of_an_ideal_solar_cell_0.5_μm_thick_by_direct_absorption_percent": 0.0}, "structure": {"cell": {"a": 6.979, "b": 9.116, "c": 4.748, "beta": 101.49}, "sites": [["Gd", "4g", 0, 0.3054, 0], ["Si", "4i", 0.2164, 0, 0.4146], ["O", "2c", 0, 0, 0.5], ["O", "4i", 0.3763, 0, 0.7136], ["O", "8j", 0.2358, 0.1469, 0.2257]], "relaxed_in": "r²SCAN", "starting_structure": "a calculated one from the Alexandria database"}, "ground_state": {"method": "r²SCAN", "program": "dft", "energy_above_hull_meV_per_atom": 9, "magnetic_order": "antiferromagnetic"}, "notes_on_the_results": {"notes": ["Every transition is moved up by 1.38 eV, which makes the least direct gap 6.40 eV, as in HSE06. That is also its band gap.", "The transition across r²SCAN's least direct gap, at Γ, is weak: its Kane energy 2|p|²/m is 0.15 eV, as a mean over polarisations. The first transition at that point whose mean Kane energy is 1 eV or more lies 1.34 eV higher.", "Some polarisation reaches 1 per μm at 6.49 eV, and at 6.57 eV all of them do, a spread of 0.08 eV. The first polarisation lies at 21° from c and the last along b, 90° apart.", "Up to 13 eV, the mean ε₂, smoothed, has peaks of 0.73 at 7.0 eV and 4.4 at 11.8 eV.", "The remaining notes are on the crystal's structure and ground state.", "The crystal lies 9 meV per atom above another structure of this formula, a measured one (COD 8103805) in space group P-1."]}, "run_times": {"this_property": ["HSE06 single point with band energies (11 atoms, 36 k-points, bands at 4 k-points, spin-polarised): 32 s on 16 vCPUs (AMD EPYC).", "r²SCAN single point with independent-particle optics, 2 runs (11 atoms, 288 k-points, spin-polarised): 30 s (1 k-point for the optics, 45 empty bands) and 4.1 min (57 empty bands) on 16 vCPUs (AMD EPYC).", "Together these used 82 vCPU-minutes."]}}